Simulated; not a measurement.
{"formula": "Y3Au2", "space_group": "P4/mbm", "property": "surface energy and work function", "of": {"face": "(1 1 0)", "termination": "half a plane of Y, with Y at 1.02 Å beneath it as cut"}, "method": {"name": "r²SCAN on a slab", "program": "dft", "known_error": "In our r²SCAN tests, work functions were 0.2 eV too low on average and up to 0.7 (37 faces of 16 crystals), and five elements' mean surface energies within 21% of measurement; compounds' are untested."}, "notes": ["The surface stress is rough: in our test on one face of a metal, it went from 0.8 to 1.9 N/m with the mesh and the thickness.", "The cut leaves half of one plane on each side, and a face that ends in a whole plane can have very different values.", "The cut breaks 18.2 Y–Au (3.03 to 3.16 Å) and 18.2 Y–Y (3.60 Å) bonds per nm², for the two new faces together.", "The slab is bare and stoichiometric. A learned potential (PET-OMat) chose its cut and starting positions, from which r²SCAN relaxed it. A reconstruction may have been missed, and no other thickness was tried.", "The values leave out spin–orbit coupling."], "structure": {"cell": {"a": 8.124, "c": 3.829}, "sites": [["Y", "2a", 0, 0, 0], ["Y", "4h", 0.1614, 0.6614, 0.5], ["Au", "4g", 0.3657, 0.8657, 0]], "relaxed_in": "r²SCAN", "starting_structure": "a measured one from the Crystallography Open Database", "slab": {"atoms": 30, "thickness_A": 17.2, "surface_cell": {"a": 3.83, "b": 11.49, "gamma": 90.0}}}, "values": {"surface_energy_J_per_m2": 1.19, "work_function_eV": 3.25, "tensile_surface_stress_averaged_over_directions_N_per_m": 1.0, "outer_atoms_move_out_from_slab_middle_A": {"Y": -0.24}}, "ground_state": {"method": "r²SCAN", "program": "dft", "energy_above_hull_meV_per_atom": 48, "magnetic_order": "none"}, "notes_on_the_results": {"notes": ["Another cut of this face gives 1.22 J/m², as the mean of its two sides."]}, "run_times": {"this_property": ["The learned potential PET-OMat, first guess at the structure, which DFT may not use (10 atoms): 12 s on 4 vCPUs (AMD EPYC).", "The learned potential PET-OMat, screening and relaxations of candidate slabs, 3 runs (at most 112 atoms): from 30 s (1 face) to 2.3 min (10 faces) on 16 vCPUs (Intel Xeon), summing to 3.5 min.", "r²SCAN relaxation in a fixed cell, 5 runs (cell with vacuum): from 78 s (20 atoms, 50 k-points, 5 steps) to 2.2 min (30 atoms, 40 k-points, 4 steps) on 16 vCPUs (AMD EPYC), summing to 8.6 min.", "r²SCAN single point, 9 runs: from 21 s (10 atoms, 840 k-points) to 2.0 min (30 atoms, 75 k-points, cell with vacuum) on 16 vCPUs (AMD EPYC), summing to 8.9 min.", "Together these used 5.6 vCPU-hours.", "These runs were for 5 cuts of its faces together."]}}